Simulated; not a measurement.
{"series": "Ions by the loss of O from the peroxyl radicals XOO, in the gas", "what_changes": "the group X", "about": "These values are gathered from the members' own records, and the series may have further members that aren't given here. A pair of members is compared in the methods that have both. The methods disagree on it if two put it in opposite orders, each by more than any stated margin, and it's otherwise too close to tell if one is within that margin. Signs are counted likewise. A percentage is null where the mean size is within the margin. Agreement between methods doesn't show that they're right.", "quantities": [{"quantity": "the threshold at 0 K of dissociative attachment, with the electron on what is lost, in eV", "methods_and_checks": ["A threshold is the least energy that an electron has to bring for the parts at rest, with no barrier or resonance calculated, and a negative one means that the step gives out energy. Single points in PySCF, in a triple-zeta basis with diffuse functions (quadruple zeta for CCSD(T)), on ωB97X-D3(BJ) structures, with a shared spin–orbit shift and, unless the value is vertical, zero-point energy. A member may never have been made. Each ion has the lowest form that any start reached. Other isomers weren't searched for, and may lie lower. Thresholds of attachment aren't checked against measurements."], "members": [{"member": "e⁻ + HO2 → OH + O⁻", "ωB97M-V": 1.4, "PBE0-D3(BJ)": 1.52, "r²SCAN-D4": 1.46, "B2GP-PLYP-D3(BJ)": 1.26, "CCSD(T)": 1.31}, {"member": "e⁻ + CH3OO → OCH3 + O⁻", "ωB97M-V": 1.16, "PBE0-D3(BJ)": 1.23, "r²SCAN-D4": 1.18, "B2GP-PLYP-D3(BJ)": 1.08, "CCSD(T)": 1.14}, {"member": "e⁻ + CF3OO → CF3O + O⁻", "ωB97M-V": 1.18, "PBE0-D3(BJ)": 1.25, "r²SCAN-D4": 1.19, "B2GP-PLYP-D3(BJ)": 1.05, "CCSD(T)": 1.14}, {"member": "e⁻ + SiH3OO → SiH3O + O⁻", "ωB97M-V": 1.22, "PBE0-D3(BJ)": 1.3, "r²SCAN-D4": 1.22, "B2GP-PLYP-D3(BJ)": 1.15, "CCSD(T)": 1.2}], "agreement": {"margin": 0.05, "all methods": {"on_each_member's_sign": {"agree": 4, "disagree": 0}, "on_each_pair's_order": {"agree": 3, "disagree": 0, "too_close_to_tell": 3}}, "PBE0-D3(BJ) against ωB97M-V": {"on_each_member's_sign": {"agree": 4, "disagree": 0}, "on_each_pair's_order": {"agree": 4, "disagree": 0, "too_close_to_tell": 2}, "mean_difference": 0.085, "mean_absolute_difference_as_percent_of_the_mean_size": 6.9, "mean_absolute_difference_in_changes_between_members_as_percent_of_their_mean_size": 21.1}, "r²SCAN-D4 against ωB97M-V": {"on_each_member's_sign": {"agree": 4, "disagree": 0}, "on_each_pair's_order": {"agree": 3, "disagree": 0, "too_close_to_tell": 3}, "mean_difference": 0.0225, "mean_absolute_difference_as_percent_of_the_mean_size": 1.8, "mean_absolute_difference_in_changes_between_members_as_percent_of_their_mean_size": 25.0}, "B2GP-PLYP-D3(BJ) against ωB97M-V": {"on_each_member's_sign": {"agree": 4, "disagree": 0}, "on_each_pair's_order": {"agree": 4, "disagree": 0, "too_close_to_tell": 2}, "mean_difference": -0.105, "mean_absolute_difference_as_percent_of_the_mean_size": 8.5, "mean_absolute_difference_in_changes_between_members_as_percent_of_their_mean_size": 34.2}, "CCSD(T) against ωB97M-V": {"on_each_member's_sign": {"agree": 4, "disagree": 0}, "on_each_pair's_order": {"agree": 4, "disagree": 0, "too_close_to_tell": 2}, "mean_difference": -0.0425, "mean_absolute_difference_as_percent_of_the_mean_size": 3.4, "mean_absolute_difference_in_changes_between_members_as_percent_of_their_mean_size": 30.3}}}, {"quantity": "the threshold at 0 K of dissociative ionisation, in eV", "methods_and_checks": ["A threshold is the least energy that an electron has to bring for the parts at rest, with no barrier or resonance calculated, and a negative one means that the step gives out energy. Single points in PySCF, in a triple-zeta basis with diffuse functions (quadruple zeta for CCSD(T)), on ωB97X-D3(BJ) structures, with a shared spin–orbit shift and, unless the value is vertical, zero-point energy. A member may never have been made. Each ion has the lowest form that any start reached. Other isomers weren't searched for, and may lie lower. The check that follows covers only the members that are marked as within it. On 16 measured thresholds of dissociative ionisation (of halomethanes, three hydrides and three carbonyls), ωB97M-V is off by a mean of 0.25 eV (2.1%), which passes the limit of 3% that was set beforehand, as do its trends."], "members": [{"member": "e⁻ + HO2 → OH⁺ + O + 2 e⁻", "ωB97M-V": 15.85, "PBE0-D3(BJ)": 15.84, "r²SCAN-D4": 15.94, "B2GP-PLYP-D3(BJ)": 15.56, "CCSD(T)": 15.63}, {"member": "e⁻ + CH3OO → OCH3⁺ (rearranged) + O + 2 e⁻", "note": "OCH3⁺ has 1 stretched or broken C–H bond (1.89 Å) and 1 new O–H contact at a bonding distance (0.98 Å). So this value isn't comparable with an intact ion's.", "ωB97M-V": 9.8, "PBE0-D3(BJ)": 9.96, "r²SCAN-D4": 10.11, "B2GP-PLYP-D3(BJ)": 9.62, "CCSD(T)": 9.67}, {"member": "e⁻ + CF3OO → CF3O⁺ (much stretched) + O + 2 e⁻", "note": "CF3O⁺ has 1 stretched or broken C–O bond (2.03 Å). Without the long bond, its pieces are CF3 (Hirshfeld charge +0.72) and O (Hirshfeld charge +0.28). DFT tends to favour such a sharing of the charge falsely.", "ωB97M-V": 15.42, "PBE0-D3(BJ)": 15.37, "r²SCAN-D4": 15.42, "B2GP-PLYP-D3(BJ)": 15.18, "CCSD(T)": 15.35}, {"member": "e⁻ + SiH3OO → SiH3O⁺ (rearranged) + O + 2 e⁻", "note": "SiH3O⁺ has 1 stretched or broken Si–H bond (2.31 Å) and 1 new O–H contact at a bonding distance (0.97 Å). So this value isn't comparable with an intact ion's.", "ωB97M-V": 8.83, "PBE0-D3(BJ)": 8.95, "r²SCAN-D4": 9.1, "B2GP-PLYP-D3(BJ)": 8.63, "CCSD(T)": 8.74}], "agreement": {"margin": 0.05, "all methods": {"on_each_member's_sign": {"agree": 4, "disagree": 0}, "on_each_pair's_order": {"agree": 6, "disagree": 0}}, "PBE0-D3(BJ) against ωB97M-V": {"on_each_member's_sign": {"agree": 4, "disagree": 0}, "on_each_pair's_order": {"agree": 6, "disagree": 0}, "mean_difference": 0.055, "mean_absolute_difference_as_percent_of_the_mean_size": 0.7, "mean_absolute_difference_in_changes_between_members_as_percent_of_their_mean_size": 2.8}, "r²SCAN-D4 against ωB97M-V": {"on_each_member's_sign": {"agree": 4, "disagree": 0}, "on_each_pair's_order": {"agree": 6, "disagree": 0}, "mean_difference": 0.167, "mean_absolute_difference_as_percent_of_the_mean_size": 1.3, "mean_absolute_difference_in_changes_between_members_as_percent_of_their_mean_size": 4.2}, "B2GP-PLYP-D3(BJ) against ωB97M-V": {"on_each_member's_sign": {"agree": 4, "disagree": 0}, "on_each_pair's_order": {"agree": 6, "disagree": 0}, "mean_difference": -0.228, "mean_absolute_difference_as_percent_of_the_mean_size": 1.8, "mean_absolute_difference_in_changes_between_members_as_percent_of_their_mean_size": 1.4}, "CCSD(T) against ωB97M-V": {"on_each_member's_sign": {"agree": 4, "disagree": 0}, "on_each_pair's_order": {"agree": 6, "disagree": 0}, "mean_difference": -0.127, "mean_absolute_difference_as_percent_of_the_mean_size": 1.0, "mean_absolute_difference_in_changes_between_members_as_percent_of_their_mean_size": 1.8}}}, {"quantity": "the threshold at 0 K of dissociative attachment, with the electron on what remains, in eV", "methods_and_checks": ["A threshold is the least energy that an electron has to bring for the parts at rest, with no barrier or resonance calculated, and a negative one means that the step gives out energy. Single points in PySCF, in a triple-zeta basis with diffuse functions (quadruple zeta for CCSD(T)), on ωB97X-D3(BJ) structures, with a shared spin–orbit shift and, unless the value is vertical, zero-point energy. A member may never have been made. Each ion has the lowest form that any start reached. Other isomers weren't searched for, and may lie lower. Thresholds of attachment aren't checked against measurements."], "members": [{"member": "e⁻ + HO2 → OH⁻ + O", "ωB97M-V": 1.17, "PBE0-D3(BJ)": 1.31, "r²SCAN-D4": 1.34, "B2GP-PLYP-D3(BJ)": 0.9, "CCSD(T)": 0.93}, {"member": "e⁻ + CH3OO → OCH3⁻ + O", "ωB97M-V": 1.16, "PBE0-D3(BJ)": 1.22, "r²SCAN-D4": 1.28, "B2GP-PLYP-D3(BJ)": 0.95, "CCSD(T)": 0.99}, {"member": "e⁻ + CF3OO → CF3O⁻ + O", "ωB97M-V": -1.8, "PBE0-D3(BJ)": -1.7, "r²SCAN-D4": -1.67, "B2GP-PLYP-D3(BJ)": -2.07, "CCSD(T)": -1.95}, {"member": "e⁻ + SiH3OO → SiH3O⁻ + O", "ωB97M-V": -0.48, "PBE0-D3(BJ)": -0.39, "r²SCAN-D4": -0.38, "B2GP-PLYP-D3(BJ)": -0.68, "CCSD(T)": -0.68}], "agreement": {"margin": 0.05, "all methods": {"on_each_member's_sign": {"agree": 4, "disagree": 0}, "on_each_pair's_order": {"agree": 5, "disagree": 1}}, "PBE0-D3(BJ) against ωB97M-V": {"on_each_member's_sign": {"agree": 4, "disagree": 0}, "on_each_pair's_order": {"agree": 5, "disagree": 0, "too_close_to_tell": 1}, "mean_difference": 0.0975, "mean_absolute_difference_as_percent_of_the_mean_size": 8.5, "mean_absolute_difference_in_changes_between_members_as_percent_of_their_mean_size": 2.4}, "r²SCAN-D4 against ωB97M-V": {"on_each_member's_sign": {"agree": 4, "disagree": 0}, "on_each_pair's_order": {"agree": 5, "disagree": 0, "too_close_to_tell": 1}, "mean_difference": 0.13, "mean_absolute_difference_as_percent_of_the_mean_size": 11.3, "mean_absolute_difference_in_changes_between_members_as_percent_of_their_mean_size": 2.1}, "B2GP-PLYP-D3(BJ) against ωB97M-V": {"on_each_member's_sign": {"agree": 4, "disagree": 0}, "on_each_pair's_order": {"agree": 5, "disagree": 0, "too_close_to_tell": 1}, "mean_difference": -0.237, "mean_absolute_difference_as_percent_of_the_mean_size": 20.6, "mean_absolute_difference_in_changes_between_members_as_percent_of_their_mean_size": 2.6}, "CCSD(T) against ωB97M-V": {"on_each_member's_sign": {"agree": 4, "disagree": 0}, "on_each_pair's_order": {"agree": 5, "disagree": 0, "too_close_to_tell": 1}, "mean_difference": -0.19, "mean_absolute_difference_as_percent_of_the_mean_size": 16.5, "mean_absolute_difference_in_changes_between_members_as_percent_of_their_mean_size": 2.8}}}]}